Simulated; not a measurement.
{"formula": "Au2Sb3Xe2F19", "space_group": "P-1", "property": "Bader charges", "method": {"name": "r²SCAN+rVV10, with Bader's analysis of the density", "program": "our DFT code", "known_error": "In our tests on over 100 crystals, our DFT code's and VASP's mean charges of an element differed by 0.01 e in the median, and by about 0.3 e at most, in perchlorates, where our DFT code's match a calculation with all the electrons."}, "notes": ["Sites are numbered by element in the order of the structure's list, and are given only where an element's atoms differ by 0.05 e or more.", "A Bader charge is not an oxidation state: in a salt it's usually smaller, and in an alloy it also counts how the atoms share the space.", "Our own script averages the atoms' charges, and gives any maximum of the density on a bond between two like atoms of a non-metal or metalloid to those atoms.", "The values leave out spin–orbit coupling."], "caution": "The crystal's structure or ground state is in some doubt; see the notes after the results.", "structure": {"cell": {"a": 6.37, "b": 8.586, "c": 9.074, "alpha": 98.62, "beta": 100.2, "gamma": 112.44}, "sites": [["Au", "2i", 0.0332, 0.7168, 0.6507], ["Sb", "1a", 0, 0, 0], ["Sb", "2i", 0.4729, 0.247, 0.6165], ["Xe", "2i", 0.2537, 0.6197, 0.8656], ["F", "1g", 0, 0.5, 0.5], ["F", "2i", 0.0311, 0.9523, 0.7898], ["F", "2i", 0.1419, 0.2413, 0.0206], ["F", "2i", 0.1577, 0.2408, 0.5479], ["F", "2i", 0.2269, 0.7442, 0.3121], ["F", "2i", 0.2941, 0.0003, 0.0738], ["F", "2i", 0.321, 0.004, 0.5822], ["F", "2i", 0.4006, 0.5081, 0.3487], ["F", "2i", 0.4249, 0.273, 0.816], ["F", "2i", 0.4886, 0.2297, 0.4101]], "relaxed_in": "r²SCAN+rVV10", "starting_structure": "a calculated one from the Materials Project"}, "values": {"mean_charges_e": {"Au": 1.07, "Sb": 3.39, "Xe": 0.41, "F": -0.69}, "charges_of_unlike_sites_e": {"F1": -0.52, "F2": -0.68, "F3": -0.71, "F4": -0.67, "F5": -0.71, "F6": -0.7, "F7": -0.7, "F8": -0.72, "F9": -0.71, "F10": -0.7}, "mean_basin_volumes_Å3": {"Au": 19.2, "Sb": 8.2, "Xe": 39.5, "F": 15.4}}, "ground_state": {"method": "r²SCAN+rVV10", "program": "our DFT code", "energy_above_hull_meV_per_atom": 1, "magnetic_order": "none"}, "notes_on_the_results": {"notes": ["The remaining notes are on the crystal's structure and ground state.", "In our tests on compounds of Rh, Ir, Pd, Pt or Au with oxygen or a halogen, so narrow a gap in r²SCAN+rVV10 was typically 45 to 65% narrower than HSE06's, which may itself be too wide."]}, "run_times": {"this_property": ["Our DFT code, r²SCAN+rVV10 single point with Bader charges (26 atoms, 96 k-points): 40 s on 16 vCPUs (AMD EPYC)."]}}